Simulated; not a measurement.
{"formula": "CsKNp2O7", "space_group": "P4/mmm", "property": "magnetic ground state among collinear orders", "method": {"name": "r²SCAN", "program": "dft", "known_error": "On compounds of Ce, Yb and the actinides in our tests, it told rightly whether a magnet has a net moment or is an antiferromagnet in 29 of 41, and gave moments to 30 of 43 that have no magnetic order."}, "notes": ["The moments are spins alone, and a site's is that within a sphere whose radius is about 0.4 of its atom's shortest bond.", "A label such as O2 counts that element's sites, in the structure's order.", "The values with spin–orbit coupling rest on a further run, with no atom moved and the spins started along c. All the others leave it out. A small change in an actinide's spin doesn't show that the coupling matters little.", "A partly filled 5f shell has several states in r²SCAN, and a calculation can end in one that is up to 0.1 eV per atom above the lowest, with another gap and another ranking of the magnetic orders.", "The moments on neptunium are the spins alone, without the orbital moment, which opposes the spin and is usually as large or larger. The real moments on neptunium, and their order, may be quite different, or they may vanish.", "The fillings of the 5f orbitals in these states weren't compared, so some of the difference between them may not be a coupling of the spins.", "r²SCAN puts the filled 5f levels of neptunium too high and the empty ones too low, so the real gap may be much wider than r²SCAN's, as it was by 1.5 to 2 eV in our tests of three dioxides.", "With spin–orbit coupling a gap in r²SCAN is usually too narrow, so it needn't be nearer the real one than the gap without."], "caution": "Some of these results are doubtful; see the notes after them.", "values": {"magnetic_order": "antiferromagnetic", "kind_of_order_is_decided_in_this_method": true, "net_moment_μB_per_formula_unit": 0.0, "site_moments_μB": {"Np": [0.95, -0.95], "O2": [0.06, -0.06]}, "with_spin_orbit": {"sizes_of_spin_moments_μB": {"Np": 0.9}}, "without_it_on_the_same_k_points": {"sizes_of_spin_moments_μB": {"Np": 0.95}}, "list_of_orders": [{"order": "the ground state's order (spins opposed in all of the Np–Np pairs at 4.21 Å, all at 4.23 Å and all at 6.58 Å)", "energy_meV_per_magnetic_atom": -22}, {"order": "spins opposed in all of the Np–Np pairs at 4.21 Å, all at 4.23 Å and none at 6.58 Å", "energy_meV_per_magnetic_atom": -21}, {"order": "spins opposed in none of the Np–Np pairs at 4.21 Å, all at 4.23 Å and all at 6.58 Å", "energy_meV_per_magnetic_atom": -16.0}, {"order": "spins opposed in none of the Np–Np pairs at 4.21 Å, all at 4.23 Å and none at 6.58 Å", "energy_meV_per_magnetic_atom": -15.7}, {"order": "parallel spins", "energy_meV_per_magnetic_atom": 0}]}, "structure": {"cell": {"a": 4.225, "c": 10.79}, "sites": [["Cs", "1a", 0, 0, 0], ["K", "1b", 0, 0, 0.5], ["Np", "2h", 0.5, 0.5, 0.305], ["O", "1d", 0.5, 0.5, 0.5], ["O", "2h", 0.5, 0.5, 0.1332], ["O", "4i", 0, 0.5, 0.3147]], "relaxed_in": "r²SCAN", "starting_structure": "a calculated one from the Alexandria database"}, "ground_state": {"method": "r²SCAN", "program": "dft", "energy_above_hull_meV_per_atom": 28}, "notes_on_the_results": {"notes": ["By their coarse meshes of k-points, the list's energies can be several meV off.", "Spins are opposed in all of the Np–Np pairs at 4.21 Å and in all at 4.23 Å. The spins form alternating (112) layers, 2.6 Å apart. The pairs that O bridges at over 140° are Np–O–Np at 4.21 Å (180°) and 4.23 Å (174°), all opposed.", "This is the lowest state found from 13 collinear starts. The list's distances and energies, per Np, are from rougher runs with fewer k-points, on the structure relaxed from parallel spins. With the full k-points, and relaxed only where that promised a gain, this state lies 22 meV per Np below parallel spins. Relaxing this order promised next to no gain, so its structure is the one to which the parallel start relaxed. The list leaves out further states, from −14.0 up."]}}